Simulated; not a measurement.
{"formula": "Zr3Zn3N", "space_group": "Fd-3m", "property": "dilute substitutional solute", "of": {"solute": "Cu"}, "method": {"name": "r²SCAN supercell, relaxed in a fixed cell and corrected for its strain", "program": "dft", "known_error": "In pure non-magnetic metals, plain r²SCAN missed 22 measured heats of solution by 0.13 eV on average and up to 0.5, 32 changes of volume by 0.6 Å³ and up to 3.8, with transition metals' the worst, and 18 bindings with a vacancy by 0.07 eV and up to 0.2, and all three heats at saturation were 0.3 to 0.7 eV too high; no compound was checked."}, "notes": ["One atom of Cu took the place of one of Zn or Zr or N in a supercell of 56 atoms that repeats every 8.5 Å, and the atoms were relaxed in the fixed cell. Each of four unlike sites was calculated.", "An element's sites are numbered in the order in which the structure lists them."], "caution": "Some of these results are doubtful; see the notes after them.", "values": {"replaces": "Zn", "site": ["Zn", "16c", 0, 0, 0], "heat_of_solution_from_its_element_eV": -0.16, "chemical_potential_of_the_replaced_atom_for_that_heat_from_its_element_eV": -0.44, "heat_of_solution_at_saturation_eV": -0.03, "change_of_volume_Å3_per_solute_atom": -2.1}, "structure": {"origin_choice": 2, "cell": {"a": 12.081}, "sites": [["Zr", "48f", 0.4377, 0.125, 0.125], ["Zn", "16c", 0, 0, 0], ["Zn", "32e", 0.2051, 0.2051, 0.2051], ["N", "16d", 0.5, 0.5, 0.5]], "relaxed_in": "r²SCAN", "starting_structure": "a calculated one from the Materials Project"}, "ground_state": {"method": "r²SCAN", "program": "dft", "energy_above_hull_meV_per_atom": 0, "magnetic_order": "none"}, "notes_on_the_results": {"notes": ["Its heat of solution on Zn1 is −0.16 eV, counted from fcc Cu (space group Fm-3m), so dissolving it gives off heat. That is for the growth of the host that favours the solute most, with a chemical potential, counted from the element at 0 K, of −0.44 eV for Zn, in equilibrium with solid Zr₃ZnN from the Materials Project. The heat would be −0.11 eV on Zn2, 1.73 eV on Zr and 1.90 eV on N, in the growth that favours each. So those differences needn't be site preferences. The Cu prefers the site of Zn1 to that of N by 2.06 eV where the host is grown poorest in Zn or N, and the site of Zn1 to that of Zr by 1.66 eV where it is poorest in Zr. At saturation the heat on Zn1 is −0.03 eV, with chemical potentials, counted from the elements at 0 K, of −0.13 eV for Cu and −0.44 eV for Zn, in equilibrium with solid Zr₃ZnN from the Materials Project, solid Zr₁₄Cu₅₁ from the Materials Project and solid Zr₄CuN₂ from Alexandria. That heat depends on how stable solid Zr₄CuN₂ really is, for which only a predicted structure was used. With little or no cost even then, it may dissolve far beyond the dilute limit, or form a compound that isn't listed.", "With the Cu on Zn1, relaxing moves the nearest atoms: 6 Zn by 0.04 Å inwards. The Cu stays on the site, and as nearest neighbours has 6 Zn at 2.56 Å. By the cell's stress and the host's bulk modulus, each atom of Cu would shrink the crystal by 2.1 Å³, or 13% of a mean atom's volume. The Cu has next to no moment.", "On Zn2 the Cu would change the volume by −1.9 Å³, and has 6 Zn at 2.59 to 2.74 Å and 6 Zr at 2.88 to 3.09 Å. On Zr it would change the volume by −5.5 Å³, and has 2 N at 2.39 Å. On N it would change the volume by +15.1 Å³, ends 0.56 Å off the site, and has 6 Zr at 2.38 to 2.71 Å.", "No site between the atoms was calculated. Each cell was relaxed again after the Cu had been pushed 0.3 Å off its place, so that no symmetry could hold it. That lowered the cell's energy by 0.11 eV for the lone Cu on N, and the results above are for that form. A lower form may still have been missed. Zero-point motion and the entropy of vibrations are left out."]}, "run_times": {"this_property": ["Choice of a supercell: 2 s on 16 vCPUs (AMD EPYC).", "r²SCAN single point, 12 runs: from 23 s (28 atoms, 400 k-points) to 5.8 min (56 atoms, 200 k-points) on 16 vCPUs (AMD EPYC), summing to 28 min.", "r²SCAN relaxation in a fixed cell, 13 runs (56 atoms, 25 k-points): from 29 s (4 steps) to 2.5 min (spin-polarised, 2 steps) on 16 vCPUs (AMD EPYC), summing to 14 min.", "r²SCAN single point (56 atoms, 200 k-points, spin-polarised): 25 min on 16 vCPUs (AMD EPYC).", "r²SCAN relaxation in a fixed cell (56 atoms, 25 k-points, spin-polarised, 5 steps): 5.0 min on 16 vCPUs (AMD EPYC).", "Together these used 19 vCPU-hours.", "Its runs, timed or not, include those on the perfect crystal, but not any shared ones behind its elements' energies and its competing phases."]}}